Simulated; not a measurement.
{"formula": "NaAlSn2F8", "space_group": "P-1", "property": "band gap", "method": {"name": "HSE06, without phonons or spin–orbit coupling, but for the values that name the coupling", "program": "dft"}, "notes": ["HSE06's band edges were sought on its k-mesh, at points where the ground state's bands lie at or near their edges, and where its own levels pointed to a narrower gap. So a place that symmetry doesn't fix is usually taken from those bands, and is only rough.", "The change that spin–orbit coupling makes to the gap is from HSE06 made self-consistent with it.", "Coordinates of k are in the reciprocal axes of the conventional cell."], "caution": "The crystal's structure or ground state is in some doubt; see the notes after the results.", "values": {"band_gap_eV": 5.36, "gap_type": "indirect, but nearly direct", "valence_top_at": "near k = (0.23, 0.51, −0.17)", "conduction_bottom_at": "zone-boundary point k = (0, 0.5, 0)", "least_direct_gap_eV": 5.38, "least_direct_gap_at": "zone-boundary point k = (0, 0.5, 0)", "band_gap_with_spin_orbit_eV": 5.35, "least_direct_gap_with_spin_orbit_eV": 5.36}, "structure": {"cell": {"a": 5.38, "b": 5.315, "c": 7.484, "alpha": 111.18, "beta": 113.98, "gamma": 79.19}, "sites": [["Na", "1a", 0, 0, 0], ["Al", "1b", 0, 0, 0.5], ["Sn", "2i", 0.5576, 0.526, 0.7833], ["F", "2i", 0.3132, 0.1976, 0.6238], ["F", "2i", 0.2049, 0.7156, 0.5733], ["F", "2i", 0.0584, -0.1235, 0.2646], ["F", "2i", 0.3144, 0.6808, 0.9682]], "relaxed_in": "r²SCAN", "starting_structure": "a calculated one from the Alexandria database"}, "ground_state": {"method": "r²SCAN", "program": "dft", "energy_above_hull_meV_per_atom": 52, "band_gap_eV": 4.63, "band_gap_with_spin_orbit_eV": 4.61, "magnetic_order": "none"}, "notes_on_the_results": {"notes": ["At their nearest, the two edges' k-points lie 0.28 Å⁻¹ apart.", "The remaining notes are on the crystal's structure and ground state.", "The crystal's relaxation moved far from the starting structure."], "on_the_method": {"known_error": "In our tests on ten ionic halides to which it gave 4 to 6 eV, HSE06 was 1.1 to 2.6 eV narrower than the measured band gap."}}, "run_times": {"this_property": ["HSE06 single point with band energies, 2 runs (12 atoms): 13 s (40 k-points, bands at 5 k-points) and 14 s (36 k-points, bands at 1 k-point) on 16 vCPUs (Intel Xeon).", "HSE06+SOC single point with band energies (12 atoms, 36 k-points, bands at 1 k-point): 47 s on 16 vCPUs (Intel Xeon).", "Together these used 20 vCPU-minutes."]}}